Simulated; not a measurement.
{"formula": "DyZn2", "space_group": "Imma", "property": "surface energy and work function", "of": {"face": "(1 0 1)", "termination": "2 Zn, with Dy at 1.16 Å beneath it as cut"}, "method": {"name": "r²SCAN on a slab", "program": "our DFT code", "known_error": "In our r²SCAN tests, work functions were 0.2 eV too low on average and up to 0.7 (37 faces of 16 crystals), and five elements' mean surface energies within 21% of measurement; compounds' are untested."}, "notes": ["The surface stress is rough: in our test on one face of a metal, it went from 0.8 to 1.9 N/m with the mesh and the thickness.", "The cut breaks 26.0 Dy–Zn (3.02 to 3.20 Å) and 13.0 Zn–Zn (2.55 to 2.56 Å) bonds per nm², for the two new faces together.", "The slab is bare and stoichiometric. A learned potential (PET-OMat) chose its cut and starting positions, from which r²SCAN relaxed it. A reconstruction may have been missed, and no other thickness was tried.", "The remaining notes are on the crystal's structure and ground state.", "Dy is calculated as trivalent, with its 4f electrons held in the core, so their moment and levels are left out. Its PAW file is pslibrary's, regenerated with an added f projector that was set by agreement with VASP."], "caution": "The crystal's structure or ground state is in some doubt; see the notes after the results.", "structure": {"cell": {"a": 4.422, "b": 7.06, "c": 7.497}, "sites": [["Dy", "4e", 0, 0.25, 0.0284], ["Zn", "8h", 0, 0.0433, 0.6659]], "relaxed_in": "r²SCAN", "starting_structure": "a calculated one from the Materials Project", "slab": {"atoms": 24, "thickness_A": 15.2, "surface_cell": {"a": 5.6, "b": 5.6, "gamma": 101.9}}}, "values": {"surface_energy_J_per_m2": 1.54, "work_function_eV": 4.5, "tensile_surface_stress_averaged_over_directions_N_per_m": 0.8, "outer_atoms_move_out_from_slab_middle_A": {"Zn": -0.04}}, "ground_state": {"method": "r²SCAN", "program": "our DFT code", "energy_above_hull_meV_per_atom": 0, "magnetic_order_without_4f_moments": "none"}, "notes_on_the_results": {"notes": ["Another cut of this face gives 1.48 J/m², as the mean of its two sides.", "The remaining notes are on the crystal's structure and ground state.", "Learned potentials relaxed some other structures of this formula and put them higher, and DFT didn't calculate them, so one may still be lower."]}, "run_times": {"this_property": ["The learned potential PET-OMat, first guess at the structure, which DFT may not use (6 atoms): 7 s on 4 vCPUs (Intel Xeon).", "The learned potential PET-OMat, screening and relaxations of candidate slabs, 3 runs (at most 112 atoms): from 40 s (1 face) to 2.0 min (12 faces) on 16 vCPUs, summing to 3.5 min.", "Our DFT code, r²SCAN relaxation in a fixed cell, 4 runs (cell with vacuum): from 16 s (18 atoms, 81 k-points, 4 steps) to 46 s (24 atoms, 49 k-points, 5 steps) on 16 vCPUs, summing to 1.8 min.", "Our DFT code, r²SCAN single point, 7 runs: from 9 s (6 atoms, 13×13×13 k-mesh) to 58 s (24 atoms, 104 k-points, cell with vacuum) on 16 vCPUs, summing to 3.2 min.", "Together these used 2.3 vCPU-hours.", "These runs were for 4 cuts of its faces together."]}}